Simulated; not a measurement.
{"formula": "K17Fe5O16", "space_group": "Cm", "property": "Bader charges", "method": {"name": "r²SCAN+U (U = 2.5 eV on Fe), with Bader's analysis of the density", "program": "our DFT code", "known_error": "In our tests on over 100 crystals, our DFT code's and VASP's mean charges of an element differed by 0.01 e in the median, and by about 0.3 e at most, in perchlorates, where our DFT code's match a calculation with all the electrons."}, "notes": ["A Bader charge is not an oxidation state: in a salt it's usually smaller, and in an alloy it also counts how the atoms share the space.", "Our own script averages the atoms' charges, and gives any maximum of the density on a bond between two like atoms of a non-metal or metalloid to those atoms.", "The remaining notes are on the crystal's structure and ground state.", "In our tests on oxides, the gap in r²SCAN with a U missed measured ones by 0.5 eV on average, and was about as often too wide as too narrow.", "r²SCAN+U can choose the wrong magnetic order, or give one to a crystal that really has none."], "caution": "The crystal's structure or ground state is in some doubt; see the notes after the results.", "values": {"mean_charges_e": {"K": 0.81, "Fe": 1.68, "O": -1.39}, "mean_basin_volumes_Å3": {"K": 20.6, "Fe": 9.8, "O": 18.8}}, "structure": {"cell": {"a": 6.699, "b": 35.842, "c": 6.687, "beta": 119.23}, "sites": [["K", "2a", 0, 0, 0], ["K", "4b", -0.0013, 0.1683, 0.0214], ["K", "4b", 0.0394, 0.4533, 0.4156], ["K", "4b", 0.041, 0.3607, 0.4316], ["K", "4b", 0.0556, 0.2666, 0.4256], ["K", "4b", 0.4405, 0.2256, 0.873], ["K", "4b", 0.4521, 0.1376, 0.8875], ["K", "4b", 0.4548, 0.0459, 0.8734], ["K", "4b", 0.4949, 0.4158, 0.2922], ["Fe", "2a", 0.9972, 0, 0.4901], ["Fe", "4b", 0.4966, 0.4107, 0.8029], ["Fe", "4b", 0.4959, 0.3212, 0.4993], ["O", "2a", 0.2669, 0, 0.4728], ["O", "2a", 0.73, 0, 0.206], ["O", "4b", -0.0008, 0.1286, 0.6126], ["O", "4b", 0.2262, 0.3151, 0.2172], ["O", "4b", 0.2282, 0.4074, 0.8219], ["O", "4b", 0.2629, 0.0926, 0.0876], ["O", "4b", 0.2644, 0.1866, 0.4796], ["O", "4b", 0.497, 0.457, 0.6585], ["O", "4b", 0.4959, 0.2869, 0.7132]], "relaxed_in": "r²SCAN+U (U = 2.5 eV on Fe)", "starting_structure": "a calculated one from the Materials Project"}, "ground_state": {"method": "r²SCAN+U", "program": "our DFT code", "energy_above_hull_meV_per_atom": 0, "magnetic_order": "ferrimagnetic", "kind_of_order_is_decided_in_this_method": false}, "notes_on_the_results": {"notes": ["The remaining notes are on the crystal's structure and ground state.", "The magnetic order is undecided, since the lowest states are too close to rank with confidence."]}, "run_times": {"this_property": ["Our DFT code, r²SCAN+U single point with Bader charges (38 atoms, 72 k-points, spin-polarised): 4.6 min on 16 vCPUs (AMD EPYC)."]}}